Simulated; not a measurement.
{"formula": "MgCdTe2", "space_group": "Cm", "property": "point defect", "of": {"defect": "interstitial Cd"}, "method": {"name": "r²SCAN+rVV10 supercell at one k-point, searched from several starting structures in PBEsol, corrected for its size, and set against HSE06's band edges", "program": "VASP 6.6.1, with our DFT code for the band edges and the permittivity, and pydefect 0.10.1 for the correction", "known_error": "This sort of defect wasn't checked systematically, but donors' levels deeper than 0.1 eV were 0.4 eV from measured ones on average, and anion vacancies' 0.6 eV; formation energies were 0.5 eV off for Schottky and Frenkel pairs, nearly all in halides, and a like calculation of neutral oxygen vacancies was 0.8 eV off."}, "notes": ["Charges from +2 to 0 were calculated, in a supercell of 48 atoms whose images lie 12.1 Å apart. There, at one mean-value k-point, away from Γ, VASP relaxed 22 defect structures with PBEsol, and then, with r²SCAN+rVV10, the best at each charge that the defect held. A relaxation stops, often at its first step in the second functional, once it is predicted to gain under 4 meV more in the first or 8 meV in the second, and that gain is counted. One that runs out of steps may have up to 50 meV left. The size correction (after Kumagai and Oba) uses a static permittivity of 8.6 to 8.7 by axis.", "Each charge's spin was chosen at a k-point that splits degenerate levels, and in PBEsol unless another came close there, so a higher one may be the true one. Only its likeliest places were calculated, so a lower one may have been missed. Only the nearest neighbours are listed, so longer bonds may be left out.", "The remaining notes are on the crystal's structure and ground state.", "The gap in r²SCAN+rVV10 is typically 20 to 30% too narrow, by our tests.", "With spin–orbit coupling a gap in r²SCAN+rVV10 is usually too narrow, so it needn't be nearer the real one than the gap without."], "structure": {"cell": {"a": 15.197, "b": 4.586, "c": 7.92, "beta": 100.07}, "sites": [["Mg", "2a", 0, 0, 0], ["Mg", "2a", 0.2507, 0, 0.7508], ["Cd", "2a", 0.5011, 0, 0.5003], ["Cd", "2a", 0.7504, 0, 0.2471], ["Te", "2a", 0.065, 0, 0.6922], ["Te", "2a", 0.3123, 0, 0.4398], ["Te", "2a", 0.5613, 0, 0.1826], ["Te", "2a", 0.814, 0, 0.9322]], "relaxed_in": "r²SCAN+rVV10", "starting_structure": "a calculated one from the Alexandria database"}, "values": {"host_band_gap_eV": 2.39, "stable_charges": [2, 0], "further_charges_may_be_stable": true, "transition_levels": [{"charges": "+2/0", "above_valence_band_eV": 1.6, "below_conduction_band_eV": 0.78}], "formation_energy_with_fermi_level_at_valence_band_top_eV": {"+2": -1.18, "+1": 0.47, "0": 2.03}, "formation_energy_with_fermi_level_in_mid_gap_eV": 1.21, "growth_for_these_energies": {"favours_the_defect": "most", "chemical_potentials_from_elements_at_0_K_eV": {"Cd": 0.0}, "in_equilibrium_with": ["elemental Cd"]}, "opposite_growth": {"chemical_potentials_from_elements_at_0_K_eV": {"Cd": -0.94}, "in_equilibrium_with": ["solid CdTe from the Materials Project", "solid MgTe from the Materials Project", "solid MgTe₂ from the Materials Project"], "adds_to_formation_energy_eV": 0.94}, "capture_of_a_carrier": {"charge_before": 0, "captures": "hole", "zero_phonon_line_eV": 1.56, "relaxation_energy_eV": 0.25, "mean_phonon_energy_meV": 20, "huang_rhys_factor": null, "classical_barrier_to_nonradiative_capture_eV": null, "emission_peak_if_radiative_eV": 1.31, "emission_width_at_300_K_eV": 0.27}}, "ground_state": {"method": "r²SCAN+rVV10", "program": "our DFT code", "energy_above_hull_meV_per_atom": 2, "magnetic_order": "none"}, "notes_on_the_results": {"notes": ["Aligned by the mean electrostatic potential, HSE06's valence-band top lies 0.25 eV below r²SCAN+rVV10's, and its conduction-band bottom 0.10 eV above r²SCAN+rVV10's, whose gap is 2.04 eV with the supercell's settings. These values leave out spin–orbit coupling, which narrows the ground state's gap by 0.25 eV. Unless it is said below, a deep level stays put while those edges move, so its depth changes by that edge's shift.", "The level (+2/0) takes more than one electron at once, but there the charge +1 lies 0.04 eV higher, so near that a negative U isn't shown.", "At a charge of +2, it has 4 Te at 2.78 to 2.92 Å, and one Mg atom has moved 3.2 Å away from it. At a charge of 0, it has 2 Mg at 2.85 Å, 2 Cd at 2.94 Å and 6 Te at 3.24 to 3.42 Å.", "These energies put the crystal 2 meV per atom above its competing phases of other formulas, which is within the functional's error, so it is taken as level with them, which narrows the chemical potentials' range or fixes them.", "At a charge of 0 the defect can capture a hole from the valence-band top, which frees 1.56 eV. The atoms then move, by 3.9 amu^½ Å in mass-weighted distance, and give 0.25 eV to phonons, so the emission peaks at 1.31 eV. Of that relaxation, 0.07 eV is the correction for the cell's size, mostly for the ions' polarisation beyond it. The motion and its forces are only those within the cell. By the forces that set off that motion, the phonons' mean energy is 20 meV. That makes the band 0.17 eV wide at half its height in the cold, and 0.27 eV at 300 K. The classical barrier to capture and the Huang–Rhys factor are too sensitive to the small forces that were left on the initial structure to be given. Any error in HSE06's gap passes into these energies. This capture is at the level (+1/0), 1.56 eV above the valence-band top and 0.83 eV below the conduction-band bottom. That isn't among the levels above, since the state at a charge of +1 misses being stable by 0.04 eV where it comes nearest. In that state, with one unpaired electron and 46% of the atoms' spin on one Cd, it has 2 Mg at 2.99 Å, 2 Cd at 2.99 Å and 6 Te at 3.17 to 3.30 Å. Stiff modes rule the phonons' mean energy, so a Huang–Rhys factor made from it would be a lower bound. In our tests in GaN, this method's emission peaks were 0.15 to 0.9 eV too low.", "No run was made at a negative charge, since the search stops where PBEsol shows no level of the defect's own for more electrons, so such a state isn't ruled out. At charges of +2 and 0, nine of the structures began with this Cd exchanged with a nearby Mg, or in a further void, between cations. Low-lying results were relaxed at neighbouring charges too. The promising ones were relaxed with r²SCAN+rVV10 too, and were to count only where they lay over 0.05 eV below the best other structure. In VASP's runs with r²SCAN+rVV10, those led to a lower structure than the rest of the search did, by 0.25 eV at +2, 0.22 eV at +1 and 0.45 eV at 0. At +2 this Cd has taken the place of one Mg, and lies 0.19 Å from that site. So the defect is there really Cd on Mg's site, with an interstitial Mg 3.40 Å away. At +2 that Mg has 4 Te at 2.79 Å and 3 Cd at 3.40 Å. At +1 and 0 this Cd still lies between the sites, and has taken no other element's. No barrier between the forms was calculated, so a higher one may persist, with other levels. Not every stable charge has that form, and a level between two forms holds only in equilibrium, since the atoms have to change places. The distortions that might trap a carrier at +2 were sought only on the Cd and the atoms nearest it, which needn't include the displaced Mg. Once this Cd has the site of one Mg, and that atom lies about 5.0 Å away or more, the two are taken as separate defects, and aren't counted here. Those may together cost less.", "Where this defect's charge is +2, an atom has left its site, or a carrier lies some way off, so the defect has no clear centre. The size correction's point charge is then put at whichever of several places, among the defect's parts, makes the correction largest. One point charge describes so extended a defect only roughly, so that energy and its levels are less sure.", "With the Fermi level less than 0.59 eV above the valence-band top its energy is below zero, so it would form until it had pushed the Fermi level back."]}, "run_times": {"this_property": ["Our DFT code, r²SCAN single point, 2 runs (8 atoms): 9 s (36 k-points) and 25 s (128 k-points) on 4 vCPUs.", "Our DFT code, r²SCAN single point with band energies (8 atoms, 36 k-points, bands at 100 k-points): 13 s on 16 vCPUs (AMD EPYC).", "Our DFT code, r²SCAN single point with band energies, 4 runs (8 atoms): from 8 s (36 k-points, bands at 10 k-points) to 24 s (80 k-points, bands at 4 k-points) on 4 vCPUs (AMD EPYC), summing to 51 s.", "Our DFT code, HSE06 single point with band energies (8 atoms, 36 k-points, bands at 1 k-point): 64 s on 16 vCPUs (AMD EPYC).", "Our DFT code, r²SCAN DFPT Γ-point phonons, permittivity and Born charges with their ground state (8 atoms, 72 k-points, further k-points of its own for the field's response): 1.8 min on 16 vCPUs (AMD EPYC).", "pydefect, finite-size charge corrections, 21 runs: 2 to 5 s each on 4 vCPUs, summing to 54 s.", "Its runs, timed or not, include those on the perfect crystal, and any on an element, but not those behind its hull of competing phases."]}}